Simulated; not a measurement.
{"formula": "Ag2HgI4", "space_group": "I-4", "property": "orbital make-up of the electronic states", "method": {"name": "r²SCAN+rVV10, with Löwdin's projections of the states", "program": "our DFT code", "known_error": "In our tests on 61 crystals, our DFT code and VASP agreed within 0.05 eV on a centre and 1 point on a share nine times in ten, but another choice of orbitals often changes a share by 10 to 60% of itself, and typically moves a centre by 0.1 eV, or by 0.3 for an early metal's d and 0.7 for a metal's p."}, "notes": ["Our DFT code projects the states on free atoms' orbitals, made orthogonal by Löwdin's method, and our own script averages over energy, so counts and shares are approximate.", "A shell's centre is the mean energy of the middle 80% of its filled states, over all its element's atoms, and its marks are the means around their 10% and 90% points. Its count includes its share of the bonds, so a formally empty shell has one too.", "Energies are from the valence-band top, and states are counted down to −12 eV, or −17 for Hg 5d and I 5p. A shell may have gaps between its marks, so its centre is a mean and needn't be a level. Weight in a distant band can pull a mark far out, and the centre too.", "The shares of the highest filled and the lowest empty state are means over any states that are degenerate with them. Those within 0.3 eV can differ, since a flatter band nearby can outweigh that state.", "These states are calculated without spin–orbit coupling, which would split Hg 5d and I 5p.", "The remaining notes are on the crystal's structure and ground state.", "r²SCAN+rVV10 puts Cu's and Ag's filled d levels too high, so such a compound's gap is typically 1 to 2 eV too narrow, and can close.", "With spin–orbit coupling a gap in r²SCAN+rVV10 is usually too narrow, so it needn't be nearer the real one than the gap without."], "caution": "Some of these results are doubtful; see the notes after them.", "values": {"filled_shells": {"Ag 4d": {"electrons_per_atom": 9.9, "centre_eV": -2.9, "lower_mark_eV": -3.8, "upper_mark_eV": -1.1}, "Hg 5d": {"electrons_per_atom": 10.0, "centre_eV": -6.59, "lower_mark_eV": -6.7, "upper_mark_eV": -5.8}, "I 5p": {"electrons_per_atom": 5.4, "centre_eV": -2.19, "lower_mark_eV": -4.2, "upper_mark_eV": -0.6}}, "shares_within_0.3_eV_of_the_valence_band_top_percent": {"I 5p": 75, "Ag 4d": 21, "Hg 5d": 2, "the rest": 1}, "shares_within_0.3_eV_of_the_conduction_band_bottom_percent": {"I 5p": 33, "Ag 4d": 1, "the rest": 65}, "shares_of_the_highest_filled_state_percent": {"I 5p": 78, "Ag 4d": 20, "Hg 5d": 2, "the rest": 1}, "shares_of_the_lowest_empty_state_percent": {"I 5p": 27, "Ag 4d": 1, "the rest": 72}}, "structure": {"cell": {"a": 6.344, "c": 12.636}, "sites": [["Ag", "2a", 0, 0, 0], ["Ag", "2c", 0, 0.5, 0.25], ["Hg", "2b", 0, 0, 0.5], ["I", "8g", 0.23, 0.2703, 0.635]], "relaxed_in": "r²SCAN+rVV10", "starting_structure": "a measured one from the Crystallography Open Database"}, "ground_state": {"method": "r²SCAN+rVV10", "program": "our DFT code", "energy_above_hull_meV_per_atom": 5, "magnetic_order": "none"}, "notes_on_the_results": {"notes": ["The rest of the states lies in shells that aren't named, such as most elements' outer s, or in no orbital, as between the atoms. At the conduction-band bottom it is so large that the named shells are a poor description. Most metals' empty p shells aren't projected on, so their neighbours' counts and shares take in part of that weight."]}, "run_times": {"this_property": ["Our DFT code, r²SCAN+rVV10 single point with density of states (7 atoms, 5×5×5 k-mesh, 10×10×10 k-mesh for the density of states): 28 s on 16 vCPUs (AMD EPYC)."]}}